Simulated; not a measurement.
{"title": "The residual resistivity of TiC (rock salt) with H on sites of C, 2.9 for each 100 of all its sites, which is 6% of its C sites", "composition, at.%": {"Ti": 50.0, "C": 47.1, "H": 2.9}, "the perfect crystal": "TiC (rock salt), Fm-3m (225)", "series": ["The residual resistivity of TiC (rock salt) with H on sites of C", "The residual resistivity of TiC (rock salt) with defects, about 3 for each 100 of all the crystal's sites", "The residual resistivity of carbides with H on sites of C, about 3 for each 100 of all the crystal's sites"], "method": "The Kubo–Greenwood formula, summed by our own script on the levels and velocities of plane-wave PAW DFT in VASP 6.6.1, in r²SCAN, PBEsol and LDA, all on structures that PBEsol relaxed at 520 eV on 2×2×2 k-points. Each method has one self-consistent run on each cell, on 8 other inequivalent k-points, at 400 eV, with a Gaussian smearing of 0.1 eV and the PBE PAW datasets H, C and Ti_pv. The runs have no spin, and no moments were tried. A periodic cell conducts perfectly by itself, so each one's conductivity, as a mean over directions, was summed with an added scattering rate η of 0.1 to 0.5 eV (a Lorentzian's half width), and fitted to 1/(ρ + aη) + cη. The result is the cells' mean ρ, and the extrapolation is our own. The atoms are at rest, so it leaves out phonons, as well as grain boundaries, surfaces, spin–orbit coupling and localisation beyond the cell.", "structures found by": "Three supercells of different shapes each had 104 Ti and 104 C sites. In each, 6 random C atoms were replaced by H. Each cell was shaken and relaxed on the learned potential PET-MAD, and PBEsol then relaxed its atoms and its cell. The disorder is frozen in, and wasn't annealed. We didn't calculate whether the crystal would hold so much, or would hold it in this form, so a real film may instead have other defects, clusters or a second phase.", "our tests": "We compared about 680 of our results with about 3 defects for each 100 sites, in PBEsol, with the dilute limit by another method and program, which they needn't match exactly. In hosts with ample carriers, about 530 defects with no spin gave a median of 0.99 times that limit, with four fifths between 0.78 and 1.22 times, and all between 0.3 and 2.5. Another 70 weak scatterers, whose limit is under 5 µΩ·cm, gave 0.8 to 2.3 times, and 34 that were run with spin 0.2 to 1.9. In semimetals and other hosts with few carriers, 46 gave 0.1 to 3.3 times. That leaves out the cases that we call unresolved and ten whose guests lay in another place, and no larger amount was compared. The functionals share these errors, so their spread is no bound on them.", "lab check": "This method narrowly passed its lab check on crystals. r²SCAN (or PBEsol, for three with moments) was off by a factor of 1.32 on average, where our limit for passing is 1.35, against the measured residual resistivities of 21 crystals with 2 to 26% of vacancies or solutes. It gave 0.6 to 1.3 times the measured value, but 3.5 times for one nitride whose perfect crystal is unstable. It put in the right order all ten pairs that differ only in amount, and whose measured values differ by over 20%. None had interstitials or exchanged atoms, and none was of NiAl, TiN, Ru, Mo, Rh or Ir.", "results": {"r²SCAN": {"the residual resistivity, in µΩ·cm": 158, "the same from each cell alone, µΩ·cm": [165, 159, 152], "the same from η of 0.2 to 0.6 eV, µΩ·cm": 176, "the same for the perfect crystal, which should give zero, µΩ·cm": 3.3, "states at the Fermi level, per eV and atom": 0.18, "the perfect crystal's states there": 0.14}, "PBEsol": {"the residual resistivity, in µΩ·cm": 163, "the same from each cell alone, µΩ·cm": [157, 160, 172], "the same from η of 0.2 to 0.6 eV, µΩ·cm": 179, "the same for the perfect crystal, which should give zero, µΩ·cm": 7.7, "states at the Fermi level, per eV and atom": 0.19, "the perfect crystal's states there": 0.15}, "LDA": {"the residual resistivity, in µΩ·cm": 165, "the same from each cell alone, µΩ·cm": [157, 161, 178], "the same from η of 0.2 to 0.6 eV, µΩ·cm": 180, "the same for the perfect crystal, which should give zero, µΩ·cm": 8.7, "states at the Fermi level, per eV and atom": 0.2, "the perfect crystal's states there": 0.15}}, "the methods' range, as % of their mean": 4, "the resistivity over the number of defects for each 100 of all the sites, µΩ·cm": {"r²SCAN": 55, "PBEsol": 57, "LDA": 57}, "each element's rough share of the states at the Fermi level within the atoms' spheres, in r²SCAN, %": {"Ti": 83, "C": 17, "H": 0}, "the relaxed cells, in PBEsol": {"density, g/cm³": 4.95, "the perfect crystal's density, g/cm³": 5.01, "swelling over the perfect crystal with as many sites, % by volume (unsure by 0.5 points or more)": 0.1, "the largest principal strain of any cell against the perfect crystal, at equal volumes, % (unsure by up to 2 points)": 0.1, "rms move of the atoms from their sites, Å": 0.05, "shortest and typical distance from an atom of the first element to the nearest of the second, Å": {"H–H": [2.96, 4.5], "H–C": [2.96, 2.99], "H–Ti": [2.06, 2.21], "C–C": [2.99, 3.02], "C–Ti": [2.02, 2.12], "Ti–Ti": [2.91, 2.98]}}, "the first cell": {"vectors, Å": [[6.446, -8.596, 6.447], [-10.745, -6.449, -0.001], [4.299, -6.451, -10.751]], "atoms, Å": [["H", 0.03, -15.07, -4.3], ["H", -2.16, -10.73, -6.46], ["H", 2.16, -12.91, -0.02], ["H", 2.15, -4.3, -4.3], ["H", 4.31, -6.46, 0.0], ["H", 2.13, -17.16, -4.3], ["C", -2.13, -17.19, -4.3], ["C", -2.16, -8.62, -8.6], ["C", 6.45, -15.05, -2.16], ["C", 8.59, -12.9, -2.14], ["C", 0.02, -17.18, -2.2], ["C", 2.14, -10.75, -6.45], ["C", 4.3, -8.6, -6.45], ["C", -4.28, -12.88, -6.45], ["C", 2.14, -12.92, -4.3], ["C", 4.29, -10.75, -4.3], ["C", -4.29, -15.05, -4.3], ["C", 2.13, -15.05, -2.18], ["C", 4.29, -12.9, -2.13], ["C", 6.45, -10.75, -2.16], ["C", -2.14, -15.05, -2.17], ["C", -4.28, -8.6, -6.46], ["C", 4.29, -15.05, -0.01], ["C", 6.44, -12.9, 0.0], ["C", -2.15, -17.21, 0.0], ["C", -0.02, -8.61, -6.45], ["C", 2.15, -6.44, -6.43], ["C", -6.44, -10.75, -6.45], ["C", -2.14, -12.9, -4.31], ["C", -0.02, -10.76, -4.32], ["C", 2.15, -8.59, -4.3], ["C", 4.28, -6.43, -4.29], ["C", -4.3, -10.74, -4.31], ["C", 0.01, -12.91, -2.15], ["C", 2.14, -10.76, -2.14], ["C", 4.3, -8.58, -2.14], ["C", -4.31, -12.9, -2.14], ["C", 0.01, -15.03, -0.02], ["C", 4.28, -10.74, 0.0], ["C", -4.31, -15.04, -0.01], ["C", -4.3, -6.44, -4.32], ["C", 4.3, -12.89, 2.13], ["C", 6.47, -10.77, 2.15], ["C", -2.15, -15.06, 2.15], ["C", -2.15, -8.61, -4.32], ["C", 0.02, -6.43, -4.3], ["C", -6.46, -8.62, -4.3], ["C", -2.15, -10.74, -2.16], ["C", 0.0, -8.6, -2.15], ["C", 2.16, -6.44, -2.15], ["C", -6.46, -10.76, -2.15], ["C", -2.15, -12.9, 0.0], ["C", 0.01, -10.76, 0.0], ["C", 2.16, -8.6, 0.0], ["C", -4.31, -10.76, 0.0], ["C", 0.01, -12.9, 2.13], ["C", 2.15, -10.76, 2.14], ["C", 4.3, -8.59, 2.13], ["C", -4.31, -12.9, 2.14], ["C", -6.45, -6.45, -2.15], ["C", 2.15, -12.9, 4.29], ["C", 4.3, -10.74, 4.29], ["C", -4.3, -15.04, 4.3], ["C", -4.3, -8.59, -2.15], ["C", -2.15, -6.45, -2.15], ["C", 0.01, -4.3, -2.16], ["C", -8.6, -8.61, -2.16], ["C", -2.15, -8.6, 0.0], ["C", 0.01, -6.45, 0.0], ["C", 2.16, -4.31, -0.01], ["C", -6.45, -8.61, 0.01], ["C", -2.15, -10.75, 2.16], ["C", -0.01, -8.6, 2.15], ["C", 2.16, -6.45, 2.13], ["C", -6.45, -10.76, 2.14], ["C", -2.15, -12.89, 4.31], ["C", -0.02, -10.75, 4.32], ["C", 2.15, -8.6, 4.29], ["C", 4.29, -6.45, 4.29], ["C", 0.02, -17.18, -6.42], ["C", -6.46, -4.29, 0.01], ["C", 6.44, -17.2, -4.31], ["C", 8.6, -15.04, -4.31], ["C", 0.0, -19.33, -4.3], ["C", -4.3, -6.45, 0.0], ["C", -2.15, -4.3, 0.0], ["C", 0.01, -2.15, 0.0], ["C", -8.6, -6.44, 0.0], ["C", -4.3, -8.6, 2.16], ["C", -2.15, -6.45, 2.15], ["C", 0.0, -4.3, 2.15], ["C", -4.29, -15.05, -8.6], ["C", 2.13, -15.06, -6.42], ["C", 4.3, -12.9, -6.45], ["C", 6.45, -10.75, -6.45], ["C", -2.13, -15.04, -6.44], ["C", 4.28, -15.05, -4.3], ["C", 6.44, -12.9, -4.3], ["C", -2.15, -12.89, -8.58], ["C", -0.01, -10.75, -8.59], ["C", 2.15, -8.6, -8.6], ["C", 4.3, -6.45, -8.6], ["C", -4.29, -10.74, -8.6], ["C", -0.01, -12.89, -6.43], ["Ti", 6.44, -12.9, -6.44], ["Ti", 2.14, -19.46, -4.32], ["Ti", 4.41, -17.19, -4.32], ["Ti", 6.47, -15.04, -4.3], ["Ti", 8.58, -12.91, -4.31], ["Ti", -0.01, -12.88, -8.61], ["Ti", 2.16, -10.75, -8.61], ["Ti", 4.3, -8.6, -8.6], ["Ti", -2.16, -17.19, -6.44], ["Ti", 0.02, -15.07, -6.55], ["Ti", 2.15, -12.91, -6.46], ["Ti", 4.31, -10.75, -6.46], ["Ti", -0.1, -17.29, -4.3], ["Ti", 2.25, -14.97, -4.31], ["Ti", 4.32, -12.88, -4.32], ["Ti", 6.43, -10.75, -4.3], ["Ti", 0.0, -19.35, -2.17], ["Ti", 2.15, -17.2, -2.06], ["Ti", 4.3, -15.03, -2.15], ["Ti", 6.45, -12.89, -2.17], ["Ti", -4.29, -12.9, -8.58], ["Ti", -2.16, -10.74, -8.71], ["Ti", 0.01, -8.6, -8.59], ["Ti", 2.15, -6.46, -8.62], ["Ti", -4.32, -15.06, -6.46], ["Ti", -2.14, -13.01, -6.45], ["Ti", 0.11, -10.73, -6.47], ["Ti", 2.17, -8.6, -6.46], ["Ti", 4.28, -6.45, -6.46], ["Ti", -2.26, -15.05, -4.29], ["Ti", -0.03, -12.78, -4.33], ["Ti", 2.17, -10.73, -4.3], ["Ti", 4.3, -8.62, -4.31], ["Ti", -2.16, -17.18, -2.16], ["Ti", 0.02, -15.05, -2.05], ["Ti", 2.13, -12.9, -2.25], ["Ti", 4.29, -10.77, -2.15], ["Ti", -0.03, -17.21, 0.02], ["Ti", 2.15, -15.13, 0.02], ["Ti", 4.38, -12.9, -0.02], ["Ti", 6.47, -10.76, 0.01], ["Ti", -4.39, -10.76, -6.45], ["Ti", -2.13, -8.51, -6.44], ["Ti", 0.03, -6.44, -6.45], ["Ti", 2.15, -4.3, -6.56], ["Ti", -4.29, -12.89, -4.32], ["Ti", -2.16, -10.73, -4.19], ["Ti", -0.02, -8.61, -4.3], ["Ti", 2.13, -6.55, -4.32], ["Ti", -4.33, -15.04, -2.14], ["Ti", -2.14, -12.92, -2.16], ["Ti", 0.01, -10.74, -2.12], ["Ti", 2.15, -8.59, -2.14], ["Ti", 4.29, -6.44, -2.26], ["Ti", -2.16, -15.05, 0.0], ["Ti", -0.09, -12.89, 0.01], ["Ti", 2.14, -10.66, 0.0], ["Ti", 4.31, -8.69, 0.0], ["Ti", -2.15, -17.09, 2.15], ["Ti", 0.02, -15.02, 2.15], ["Ti", 2.14, -12.89, 2.25], ["Ti", 4.28, -10.75, 2.15], ["Ti", -6.36, -10.73, -4.3], ["Ti", -4.28, -8.61, -4.29], ["Ti", -2.17, -6.44, -4.29], ["Ti", -0.09, -4.3, -4.29], ["Ti", -4.3, -10.76, -2.12], ["Ti", -2.15, -8.59, -2.14], ["Ti", -0.01, -6.44, -2.17], ["Ti", 2.16, -4.31, -2.04], ["Ti", -4.21, -12.9, -0.01], ["Ti", -2.15, -10.73, 0.0], ["Ti", -0.02, -8.59, 0.0], ["Ti", 2.04, -6.46, 0.01], ["Ti", -4.32, -15.03, 2.14], ["Ti", -2.15, -12.9, 2.15], ["Ti", 0.01, -10.75, 2.13], ["Ti", 2.15, -8.58, 2.15], ["Ti", 4.3, -6.44, 2.25], ["Ti", -2.15, -15.05, 4.29], ["Ti", -0.02, -12.89, 4.31], ["Ti", 2.17, -10.73, 4.3], ["Ti", 4.3, -8.61, 4.31], ["Ti", -6.45, -8.59, -2.17], ["Ti", -4.3, -6.46, -2.14], ["Ti", -2.15, -4.3, -2.13], ["Ti", 0.01, -2.16, -2.16], ["Ti", -6.44, -10.64, 0.01], ["Ti", -4.29, -8.59, -0.01], ["Ti", -2.15, -6.45, 0.0], ["Ti", -0.02, -4.29, 0.01], ["Ti", -4.31, -10.76, 2.12], ["Ti", -2.14, -8.59, 2.12], ["Ti", -0.02, -6.45, 2.16], ["Ti", 2.15, -4.31, 2.15], ["Ti", -4.29, -12.91, 4.3], ["Ti", -2.15, -10.75, 4.2], ["Ti", 0.02, -8.61, 4.29], ["Ti", -8.61, -8.59, 0.01], ["Ti", -6.44, -6.46, -0.01], ["Ti", -4.28, -4.31, -0.01], ["Ti", -2.14, -2.15, 0.0], ["Ti", -0.01, -0.02, 0.0], ["Ti", -6.46, -8.59, 2.14]]}, "run_times": ["relaxations with the learned potential PET-MAD, and not DFT, 4 runs (208 atoms): 20 to 37 s each on 4 vCPUs (AMD EPYC, Intel Xeon).", "PBEsol relaxation, in VASP, 8 runs (208 atoms): 369 to 2,158 s each on 32 vCPUs (AMD EPYC, Intel Xeon).", "r²SCAN single point with optical matrix elements, in VASP, 6 runs (208 atoms): 1,556 to 2,928 s each on 32 vCPUs (AMD EPYC).", "PBEsol single point with optical matrix elements, in VASP, 6 runs (208 atoms): 1,258 to 1,851 s each on 32 vCPUs (AMD EPYC).", "LDA single point with optical matrix elements, in VASP, 6 runs (208 atoms): 1,264 to 2,415 s each on 32 vCPUs (AMD EPYC)."]}